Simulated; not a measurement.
{"formula": "RbAsO2", "space_group": "Pbcm", "property": "dielectric response", "method": {"name": "r²SCAN perturbation theory, at 0 K", "program": "dft", "known_error": "In our tests against measurements, in r²SCAN, electronic permittivities of main-group and closed-shell compounds were typically 4% too high (65 crystals), and static ones under 20 were 4% off (85, mostly measured at room temperature)."}, "notes": ["The indices and the reflectance, at normal incidence, hold well below the gap and above the vibrations, and the polarisability is by Clausius and Mossotti's relation. A single permittivity is a mean over directions, and the single index and the reflectance follow from the mean electronic permittivity. The principal indices are listed lowest first, and the birefringence is their spread.", "Tensors have x along a and y in the plane of a and b, and a Born tensor is that of the atom at its site's listed position, with a row for each direction of the field. An element's sites are numbered in the structure's order.", "The listed frequencies are harmonic, at Γ and transverse, with each degenerate set given once. Stability away from Γ wasn't calculated.", "The remaining notes are on the crystal's structure and ground state.", "The gap in r²SCAN is typically 20 to 30% too narrow, by our tests."], "values": {"static_permittivity": 6.53, "electronic_permittivity": 2.96, "ionic_permittivity": 3.57, "refractive_index": 1.72, "principal_refractive_indices": [1.627, 1.733, 1.797], "birefringence": 0.17, "reflectance_below_the_gap": 0.07, "electronic_polarisability_Å3_per_formula_unit": 7.51, "static_permittivity_tensor": [[4.75, 0, 0], [0, 6.8, 0], [0, 0, 8.05]], "electronic_permittivity_tensor": [[2.65, 0, 0], [0, 3.0, 0], [0, 0, 3.23]], "born_charges_e": [{"site": "Rb", "mean": 1.26, "tensor": [[1.25, 0.05, 0], [-0.05, 1.29, 0], [0, 0, 1.24]]}, {"site": "As", "mean": 2.31, "tensor": [[1.27, 0.05, 0], [-0.22, 2.53, 0], [0, 0, 3.13]]}, {"site": "O1", "mean": -1.93, "tensor": [[-1.12, 0, 0], [0, -1.6, 1.19], [0, 1.43, -3.07]]}, {"site": "O2", "mean": -1.64, "tensor": [[-1.4, -0.29, 0], [-0.86, -2.22, 0], [0, 0, -1.31]]}], "infrared_active_frequencies_cm-1": [45, 79, 86, 95, 102, 129, 136, 145, 258, 280, 302, 328, 487, 547, 639, 824, 845], "permittivity_that_each_adds": [0.04, 0.1, 0.07, 0.78, 0.07, 0.0, 0.41, 0.12, 0.05, 0.16, 0.9, 0.01, 0.48, 0.08, 0.22, 0.05, 0.02], "other_optical_frequencies_cm-1": [34, 38, 66, 68, 81, 82, 94, 98, 99, 109, 117, 132, 148, 149, 152, 257, 265, 270, 280, 302, 333, 462, 464, 488, 557, 654, 827, 835], "highest_polar_longitudinal_frequency_cm-1": 856}, "structure": {"cell": {"a": 7.433, "b": 7.807, "c": 5.486}, "sites": [["Rb", "4d", 0.139, 0.1011, 0.25], ["As", "4d", 0.3494, 0.6357, 0.25], ["O", "4c", 0.7688, 0.25, 0], ["O", "4d", 0.2236, 0.4558, 0.25]], "relaxed_in": "r²SCAN", "starting_structure": "a measured one from the Crystallography Open Database"}, "ground_state": {"method": "r²SCAN", "program": "dft", "energy_above_hull_meV_per_atom": 0, "magnetic_order": "none"}, "notes_on_the_results": {"notes": ["Of the 3.57 that the ions add to the mean permittivity, 0.90 comes from the vibration at 302 cm⁻¹ (kinetic energy 80% O and 19% As), 0.78 from that at 95 cm⁻¹ (55% Rb, 31% As and 14% O) and 0.48 from that at 487 cm⁻¹ (96% O). The polar vibrations' mean frequency, weighted by what each adds and taken over inverse squares, is 148 cm⁻¹. That leaves out those under 79 cm⁻¹, which together add only 0.04.", "The lowest optical vibration's kinetic energy is 42% Rb, 42% As and 16% O, and the highest one's 84% O and 16% As.", "The structure's symmetry forbids piezoelectricity."]}, "run_times": {"this_property": ["r²SCAN DFPT Γ-point phonons, permittivity and Born charges with their ground state (16 atoms, 45 k-points, further k-points of its own for the field's response): 24 s on 16 vCPUs (AMD EPYC)."]}}